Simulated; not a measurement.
{"formula": "YMoF6", "space_group": "R-3", "property": "band gap and magnetic moments under pressure", "method": {"name": "r²SCAN+U (U = 2.7 eV on Mo), from cells of slightly less and more volume with the shape and atoms relaxed, at 0 K", "program": "dft", "known_error": "In our tests of r²SCAN on nine mostly stiff crystals without moments, the gap's dE/d ln V was on average 1.0 eV from the measured one and its dE/dP 7 meV per GPa, though a soft crystal's error per GPa can be many times that, and those tests say nothing of a magnet's slopes."}, "notes": ["The remaining notes are on the crystal's structure and ground state.", "The gap in r²SCAN+U may be too narrow, but a U on Mo or W can also open a gap in a crystal that is really a metal.", "r²SCAN+U can choose the wrong magnetic order, or give one to a crystal that really has none."], "caution": "Some of these results are doubtful; see the notes after them.", "values": {"gap_slope_with_pressure_meV_per_GPa": 385, "gap_slope_with_log_volume_eV": -1.45, "least_direct_gap_slope_with_log_volume_eV": -0.34, "log_moment_slope_with_log_volume": -0.01, "hydrostatic_bulk_modulus_GPa": 3.8}, "structure": {"cell": {"a": 5.802, "c": 14.71}, "sites": [["Y", "3a", 0, 0, 0], ["Mo", "3b", 0, 0, 0.5], ["F", "18f", 0.0094, 0.4328, 0.2479]], "relaxed_in": "r²SCAN+U (U = 2.7 eV on Mo)", "starting_structure": "a calculated one from the Alexandria database"}, "ground_state": {"method": "r²SCAN+U", "program": "dft", "energy_above_hull_meV_per_atom": 53, "band_gap_eV": 5.02, "magnetic_order": "antiferromagnetic"}, "notes_on_the_results": {"notes": ["With 2% less and more volume (steps of 0.02 in ln V), and the shape and atoms relaxed, in the same magnetic order, the pressure changes by +0.08 and −0.08 GPa, which is a bulk modulus of 3.8 GPa. Each 1% of volume changes a by 0.55% and c by −0.10%.", "The r²SCAN+U gap changes by +30 meV when squeezed and by −28 meV when stretched, so dE/d ln V is −1.45 eV and dE/dP is 384.7 meV per GPa.", "The least direct gap changes by +4 meV when squeezed and by −10 meV when stretched, so its dE/d ln V is −0.34 eV and its dE/dP is 91.3 meV per GPa. The two sides differ, so that slope is rough.", "The integral of the spin density's size, which is 0.38 μB per atom, changes by +0.02% when squeezed and by −0.03% when stretched, so d ln m/d ln V is −0.01.", "Its elastic constants give a hydrostatic bulk modulus of 3.0 GPa instead, so the modulus and any slopes are rough.", "A slope of under 1 eV in the volume is within the method's error, so even its sign is unsure."]}, "run_times": {"this_property": ["r²SCAN+U relaxation in a fixed cell, 5 runs (16 atoms, 196 k-points, spin-polarised): from 16 s (1 step) to 33 s (4 steps) on 16 vCPUs (AMD EPYC), summing to 2.1 min.", "r²SCAN+U single point with band energies, 3 runs (16 atoms, 196 k-points, bands at 25 k-points, spin-polarised): 14 to 15 s each on 16 vCPUs (AMD EPYC), summing to 43 s.", "Together these used 45 vCPU-minutes."]}}